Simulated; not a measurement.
{"formula": "Ba3In8Al3", "space_group": "C2/m", "property": "optical response and colour of a metal", "method": {"name": "r²SCAN", "program": "dft", "known_error": "In our tests on 21 metals, its reflectance near 633 nm missed the measured one by 4 percentage points in the median, but by 19 to 28 in copper, TiN and AuAl₂, and in an earlier test by 38 in VN."}, "notes": ["The spectrum is that of independent particles, without local fields or spin–orbit coupling. The free electrons' damping isn't calculated, but taken as 0.1 eV. The transitions between bands are smeared by 0.1 eV, and their lifetimes, which would smooth peaks and dips, are left out.", "A reflectance is a flat surface's at normal incidence, and the colour is that of its mirror reflection in daylight. They and ε are means over polarisations. The film is free-standing and has that mean ε, and the sunlight is AM1.5G. The sphere is far smaller than the wavelength, and a value for a range is a mean over photon energy.", "The lowest plasmon is taken as the first energy at which ε₁ rises through zero with an ε₂ under 2, or under 5 if that zero is sharp. The strongest peak of energy loss can lie far higher. Over 8 eV ε₁ often grazes zero, so the plasmon can be many eV wide, and another zero could have counted. Its energy hasn't been tested against measurement."], "values": {"unscreened_plasma_energy_of_free_electrons_eV": 3.81, "least_unscreened_plasma_energy_over_polarisations_eV": 3.06, "polarisation_of_plasmon_and_onset": "in the direction in which the crystal conducts best", "lowest_plasmon_eV": 10.93, "interband_onset_eV": null, "reflectance_percent": {"450 nm": 66, "550 nm": 63, "633 nm": 64, "650 nm": 64}, "permittivity_at_633_nm": {"ε1": -8.3, "ε2": 25}, "interband_ε2": {"0.5 eV": 74, "0.75 eV": 54, "1 eV": 40, "1.25 eV": 31, "1.5 eV": 30, "2 eV": 24, "3 eV": 13, "5 eV": 3.8}, "plasmonic_quality_−ε1/ε2_at_633_nm": 0.33, "colour_CIELAB": {"L*": 84, "a*": 1, "b*": -2, "C*": 2}, "sunlight_absorbed_by_an_opaque_piece_percent": 34, "daylight_through_a_10_nm_film_percent": 19, "width_of_hyperbolic_range_eV": 0.0, "absorption_of_a_small_sphere_in_water_um2_per_um3": {"400 to 700 nm": 13, "700 to 1350 nm": 4.4}, "mean_interband_ε2_from_800_to_2500_nm": 43}, "structure": {"cell": {"a": 18.288, "b": 4.957, "c": 10.871, "beta": 126.66}, "sites": [["Ba", "2a", 0, 0, 0], ["Ba", "4i", 0.3133, 0, 0.3132], ["In", "4i", 0.1458, 0, 0.8667], ["In", "4i", 0.1553, 0, 0.4263], ["In", "4i", 0.3411, 0, 0.9657], ["In", "4i", 0.4964, 0, 0.7002], ["Al", "2c", 0, 0, 0.5], ["Al", "4i", 0.3413, 0, 0.7074]], "relaxed_in": "r²SCAN", "starting_structure": "a calculated one from the Alexandria database"}, "ground_state": {"method": "r²SCAN", "program": "dft", "energy_above_hull_meV_per_atom": 88, "magnetic_order": "none"}, "notes_on_the_results": {"notes": ["The free electrons' plasma energy is 3.81 eV (4.3 perpendicular to the bc plane, 4.0 along b and 3.1 along c). The plasmon is given for light polarised in the direction in which the crystal conducts best. With the transitions between bands, the lowest plasmon lies at 10.93 eV, where that polarisation's ε₁ rises through zero and ε₂, with the free electrons' part, is 0.29.", "For light polarised in the direction in which the crystal conducts best, the ε₂ of the transitions between bands is already over 1 at 0.3 eV, the lowest energy that is looked at, so no onset is given. A clear window, in which it stays under 1 just above the plasmon, is looked for only where the plasmon lies under 5 eV.", "At 633 nm, depending on the polarisation, the reflectance runs from 62 to 67%, a contrast of 4 points by the unrounded values.", "The absorption of a small sphere of it in water has no strong, clear peak between 0.5 and 5 eV, but rises to 127 μm² per μm³ by 5 eV. The sphere's plasmon needs ε₁ near −3.5 and a small ε₂.", "From 0.54 eV to 0.79 eV, ε₁ is negative for one polarisation and positive for another. But to count as hyperbolic it has to be larger in size than ε₂ in both, and no such range is 0.05 eV wide. Within that stretch it comes nearest at 0.68 eV, where ε is −49 + 56i along b and 8.0 + 71i along c."]}, "run_times": {"this_property": ["r²SCAN single point with independent-particle optics (14 atoms, 160 k-points, 80-point k-mesh for the optics, 196 bands, k·p interpolation between the k-points): 75 s on 16 vCPUs (Intel Xeon)."]}}